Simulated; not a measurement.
{"formula": "In2SnTe4", "space_group": "P-42m", "property": "band gap under pressure", "method": {"name": "r²SCAN+rVV10, from cells of slightly less and more volume with the shape and atoms relaxed, at 0 K", "program": "dft", "known_error": "In our tests of r²SCAN on nine mostly stiff crystals without moments, the gap's dE/d ln V was on average 1.0 eV from the measured one and its dE/dP 7 meV per GPa, though a soft crystal's error per GPa can be many times that."}, "notes": ["The remaining notes are on the crystal's structure and ground state.", "With spin–orbit coupling a gap in r²SCAN+rVV10 is usually too narrow, so it needn't be nearer the real one than the gap without."], "caution": "Some of these results are doubtful; see the notes after them.", "values": {"gap_slope_with_pressure_meV_per_GPa": -181, "gap_slope_with_log_volume_eV": 3.79, "least_direct_gap_slope_with_log_volume_eV": 2.53, "hydrostatic_bulk_modulus_GPa": 20.9}, "structure": {"cell": {"a": 6.253, "c": 7.058}, "sites": [["In", "2e", 0.5, 0, 0], ["Sn", "1b", 0.5, 0.5, 0.5], ["Te", "4n", 0.2194, 0.2194, 0.2449]], "relaxed_in": "r²SCAN+rVV10", "starting_structure": "a calculated one from the Alexandria database"}, "ground_state": {"method": "r²SCAN+rVV10", "program": "dft", "energy_above_hull_meV_per_atom": 130, "band_gap_eV": 0.12, "band_gap_with_spin_orbit_eV": 0.0, "magnetic_order": "none"}, "notes_on_the_results": {"notes": ["With 1% less and more volume (steps of 0.01 in ln V), and the shape and atoms relaxed, the pressure changes by +0.21 and −0.21 GPa, which is a bulk modulus of 20.9 GPa. Each 1% of volume changes a by 0.18% and c by 0.64%.", "The r²SCAN+rVV10 gap changes by −40 meV when squeezed and by +36 meV when stretched, so dE/d ln V is 3.79 eV and dE/dP is −181.0 meV per GPa.", "The least direct gap changes by −26 meV when squeezed and by +25 meV when stretched, so its dE/d ln V is 2.53 eV and its dE/dP is −121.0 meV per GPa.", "In this method a strain lowers the structure's energy, so it is mechanically unstable, and these results are for it with its symmetry kept.", "Spin–orbit coupling closes the gap in r²SCAN+rVV10, so these values, which leave it out, may be far off.", "The remaining notes are on the crystal's structure and ground state.", "In r²SCAN+rVV10, a gap as narrow as this crystal's is often half the real one, or less.", "Spin–orbit coupling takes the ground state's density of states at the Fermi level from 0.00 to 0.04 per eV per atom."]}, "run_times": {"this_property": ["r²SCAN+rVV10 relaxation in a fixed cell, 7 runs (7 atoms, 150 k-points): from 5 s (1 step) to 21 s (3 steps) on 16 vCPUs, summing to 69 s.", "r²SCAN+rVV10 single point with band energies, 3 runs (7 atoms, 5×5×5 k-mesh): from 8 s (bands at 68 k-points) to 11 s (bands at 70 k-points) on 16 vCPUs (Intel Xeon), summing to 30 s.", "Together these used 26 vCPU-minutes."]}}